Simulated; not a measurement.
{"formula": "HfIrZnAl", "space_group": "F-43m", "property": "refractive index and optical absorption", "method": {"name": "r²SCAN by independent particles, moved to HSE06's gap, without excitons, local fields, phonons or spin–orbit coupling", "program": "dft", "known_error": "In our tests on 54 crystals with direct gaps over 1.2 eV, it missed the refractive index measured below the gap by 3% on average, while Abbe numbers were about a quarter too high, and absorption near the edge was often only half the measured."}, "notes": ["The onsets share the error of HSE06's gap. In our tests on nine compounds of Pd, Pt or Ir without moments, none an oxide, fluoride or chloride, HSE06 missed the measured gap by 0.3 eV on average, either way.", "The remaining notes are on the crystal's structure and ground state.", "In an intermetallic compound, boride, carbide or silicide of a transition metal, the gap in r²SCAN can be too wide as well as too narrow."], "caution": "Some of these results are doubtful; see the notes after them.", "structure": {"cell": {"a": 6.303}, "sites": [["Hf", "4a", 0, 0, 0], ["Ir", "4c", 0.25, 0.25, 0.25], ["Zn", "4d", 0.75, 0.75, 0.75], ["Al", "4b", 0.5, 0.5, 0.5]], "relaxed_in": "r²SCAN", "starting_structure": "a calculated one from the Alexandria database"}, "values": {"refractive_index_at_long_wavelengths": 4.8, "electronic_permittivity": 23.1, "refractive_index_at_589_nm": 4.6, "abbe_number": null, "onset_of_direct_absorption_at_1_per_μm_eV": 1.22, "onset_above_band_gap_eV": 0.84, "onset_of_direct_absorption_at_10_per_μm_eV": 1.47, "direct_absorption_at_589_nm_per_μm": 76, "efficiency_of_an_ideal_solar_cell_0.5_μm_thick_by_direct_absorption_percent": 4.4}, "ground_state": {"method": "r²SCAN", "program": "dft", "energy_above_hull_meV_per_atom": 76, "magnetic_order": "none"}, "notes_on_the_results": {"notes": ["Every transition is moved up by 0.30 eV, which makes the least direct gap 1.20 eV, as in HSE06. The band gap in HSE06 is 0.37 eV, and without phonons nothing is absorbed between the two.", "The transition across r²SCAN's least direct gap, at L, is allowed: its Kane energy 2|p|²/m is 1.08 eV, as a mean over polarisations. That is summed over the 2 transitions within about 0.03 eV of the lowest.", "Up to 8 eV, the mean ε₂, smoothed by 0.1 eV, has peaks of 30 at 2.0 eV, 24 at 3.3 eV and 23 at 4.3 eV.", "Light of 589 nm lies above the direct gap, so the index there is the real part of a complex one, which we haven't tested and which can change fast with the wavelength. The index doesn't rise from 656 nm to 486, where it is 5.58 and 3.90, so it has no Abbe number.", "Sunlight (AM1.5G) offers 67.3 mA/cm² above the band gap of 0.37 eV, of which a film 500 nm thick on a mirror, with no reflection at its front, absorbs 38.8 by direct transitions. With only the radiative loss of a perfect absorber with that gap, a film's efficiency would be 4.4%. With so indirect a gap a real film also absorbs with a phonon's help, as silicon does, and could be far more efficient.", "Spin–orbit coupling, which is left out, widens the band gap by 0.06 eV, but hardly changes the least direct one."]}, "run_times": {"this_property": ["HSE06 single point with band energies (4 atoms, 6×6×6 k-mesh, bands at 1 k-point): 11 s on 16 vCPUs (AMD EPYC).", "r²SCAN single point with independent-particle optics (4 atoms, 8×8×8 k-mesh, 53 bands, k·p interpolation between the k-points): 17 s on 4 vCPUs (AMD EPYC).", "r²SCAN single point with independent-particle optics (4 atoms, 8×8×8 k-mesh, 1 k-point for the optics, 17 empty bands): 7 s on 4 vCPUs (AMD EPYC).", "Together these used 4.5 vCPU-minutes."]}}